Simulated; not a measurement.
{"formula": "SiC", "space_group": "F-43m", "property": "phonon-limited carrier mobility", "of": {"carriers": "electrons"}, "method": {"name": "Iterated Boltzmann equation with all phonons and electron–phonon matrix elements in PBEsol at the structure given, dipoles and quadrupoles included, on bands that our own script fitted to HSE06's, without spin–orbit coupling", "program": "ABINIT 10.8.3, and our DFT code for HSE06's bands", "known_error": "It leaves out defects, dopants and two-phonon scattering, and in our tests on ten mobilities it gave 0.7 to 3.2 times the measured value, and typically 1.7 times."}, "notes": ["The remaining notes are on the crystal's structure and ground state.", "The gap in r²SCAN is typically 20 to 30% too narrow, by our tests."], "caution": "Some of these results are doubtful; see the notes after them.", "structure": {"cell": {"a": 4.356}, "sites": [["Si", "4a", 0, 0, 0], ["C", "4c", 0.25, 0.25, 0.25]], "relaxed_in": "r²SCAN", "starting_structure": "a measured one from the Crystallography Open Database"}, "values": {"drift_mobility_300K_cm2_per_V_s": 2400, "weighted_mobility_300K_cm2_per_V_s": 1300, "diffusion_coefficient_300K_cm2_per_s": 62, "momentum_relaxation_time_300K_fs": 400, "acoustic_branches_share_of_resistance_to_nearest_5_percent": 50, "conductivity_mass_300K_in_electron_masses": 0.29, "density_of_states_mass_of_all_valleys_300K_in_electron_masses": 0.66, "effective_density_of_states_300K_1e19_per_cm3": 1.3, "modelled_seebeck_coefficient_at_1e18_per_cm3_300K_microvolt_per_K": -390, "modelled_highest_power_factor_300K_microwatt_per_cm_K2": 140, "electronic_permittivity": 6.3, "static_permittivity": 9.6, "highest_phonon_energy_meV": 121}, "measured": ["The measured electron mass is 0.677 mₑ, the longitudinal mass, at 45 K, by cyclotron resonance (quoted by the Ioffe Institute's archive of semiconductors).", "The measured electron mass is 0.247 mₑ, the transverse mass, at 45 K, by cyclotron resonance (quoted by the Ioffe Institute's archive of semiconductors).", "The measured static permittivity is 9.72 (quoted by Leveillee et al., arXiv:2301.02323, 2023).", "The measured electronic permittivity is 6.52 (quoted by Leveillee et al., arXiv:2301.02323, 2023).", "The measured electron mobility is 1000 cm²/(V s), uncorrected, the highest of a range from 700, at room temperature, on a single crystal (Nelson et al., Journal of Applied Physics, 1966).", "A static permittivity can change greatly with temperature where a phonon is soft.", "Defects scatter too, so a real sample's value tends to lie below a perfect crystal's."], "ground_state": {"method": "r²SCAN", "program": "our DFT code", "energy_above_hull_meV_per_atom": 0, "magnetic_order": "none"}, "notes_on_the_results": {"notes": ["The power factor isn't converged with the carriers' mesh of wavevectors.", "The electrons lie in three valleys at X.", "The permittivities are PBEsol's, with its gap widened by 1.00 eV, as much as HSE06 widens it between PBEsol's edges. 1/ε∞ − 1/ε₀, together with the polar phonons' energy, sets how strongly those of long wavelength scatter. At shorter wavelengths the scattering keeps more of PBEsol's own screening.", "The Seebeck coefficient and the power factor are from a model with these carriers alone, in which the conductivity is a power of the energy, fitted to the Boltzmann equation's solution. The power factor is the highest within the doping that the model covers, at about 10¹⁹ per cm³. The model leaves out scattering by dopants, screening by their carriers, and phonon drag. In our tests on 19 samples of seven crystals, within the doping that it covers, it gave 0.3 to 1.4 times the measured Seebeck coefficients, and typically 0.8 times. It gave 1.2 to 6 times four measured power factors. With a third as many wavevectors the power factor is 26% higher, so it isn't converged and is probably too high.", "With PBEsol's own bands (conductivity mass 0.3 mₑ) and electronic permittivity (7.0), the mobility would be about the same. With a third as many wavevectors for the carriers, the mobility is 9% higher, so a finer mesh would probably lower it further.", "The remaining notes are on the crystal's structure and ground state.", "One structure of this formula that might lie lower, SiC (space group R3m, with 98 atoms in its primitive cell), went uncalculated, so the energy above the hull may be too low."]}, "run_times": {"this_property": ["ABINIT, PBEsol search for band valleys with its ground state (2 atoms): 33 s on 32 vCPUs (AMD EPYC).", "ABINIT, PBEsol DFPT electron–phonon coupling with its ground state and iterative Boltzmann mobilities (2 atoms, 5×5×5 q-mesh, k-meshes up to 74×74×74 near the band edge): 6.3 min on 32 vCPUs (AMD EPYC)."]}}